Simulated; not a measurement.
{"formula": "BaMnH9", "space_group": "P6_3/mmc", "property": "spin–orbit splittings at the band edges", "method": {"name": "r²SCAN with spin–orbit coupling", "program": "dft", "known_error": "In our tests on 11 semiconductors with no atom heavier than tellurium, r²SCAN's split-off energies were typically 5% under the measured ones (in Carrier and Wei, arXiv:cond-mat/0403409), while its gaps are usually too narrow, and its spin splittings have had only one test against measurement (Sakano et al., arXiv:1205.3005)."}, "notes": ["The bands, and so the gap, were made self-consistent with spin–orbit coupling, with no atom moved.", "The crystal has an inversion, which with time reversal keeps every level twofold, so no band's spins are split.", "Coordinates of k are in the reciprocal axes of the conventional cell.", "The remaining notes are on the crystal's structure and ground state.", "The gap in r²SCAN is typically 20 to 30% too narrow, by our tests."], "values": {"r²SCAN_gap_without_the_coupling_eV": 3.46, "r²SCAN_gap_with_the_coupling_eV": 3.46, "valence_top_at": "near k = (0.42, 0, 0)", "conduction_bottom_at": "Γ", "valence_spin_splitting_meV": 0, "valence_spin_splitting_coefficient_α_eV_Å": 0, "conduction_spin_splitting_meV": 0, "conduction_spin_splitting_coefficient_α_eV_Å": 0}, "structure": {"cell": {"a": 5.026, "c": 9.345}, "sites": [["Ba", "2a", 0, 0, 0], ["Mn", "2c", "1/3", "2/3", 0.25], ["H", "6h", 0.1605, 0.321, 0.25], ["H", "12k", 0.4614, 0.9228, 0.1362]], "relaxed_in": "r²SCAN", "starting_structure": "a guess, made by putting other elements into another crystal's structure, and relaxing or resizing it with learned potentials"}, "ground_state": {"method": "r²SCAN", "program": "dft", "energy_above_hull_meV_per_atom": 25, "magnetic_order": "none"}, "notes_on_the_results": {"notes": ["Without the coupling, neither edge is a threefold level that lies clear of the other bands, so no split-off energy is given."]}, "run_times": {"this_property": ["r²SCAN+SOC single point with band energies (22 atoms, 75 k-points, with a search for the band edges over many further k-points): 9 s on 16 vCPUs (Intel Xeon)."]}}